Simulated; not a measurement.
{"formula": "Rb3Lu(PO4)2", "space_group": "P-3m1", "property": "infrared spectrum", "method": {"name": "r²SCAN, from the harmonic vibrations at Γ and the Born charges", "program": "dft", "known_error": "In our tests of r²SCAN on 200 measured infrared and Raman lines of 41 crystals, half of the frequencies were within 1.6% and nine in ten within 7%, soft ones worst, but no intensity was compared with a measurement."}, "notes": ["By symmetry, the optical modes are 5A1g + 6Eg, seen in Raman spectra alone; 6A2u + 7Eu, seen in infrared spectra alone; and A1u + A2g, seen in neither.", "Only a few kinds of bond are examined in naming a mode's motion, so it may also stretch others.", "The lines are at their harmonic, transverse frequencies, and a negative one is imaginary. Stability away from Γ wasn't calculated. Intensities are areas, averaged over directions and for a mole of the formula as it's written. A relative one has the largest as 100, and is null where symmetry forbids the line. Brackets give the direction of the field that is absorbed. Only the main shares of the kinetic energy are given.", "The remaining notes are on the crystal's structure and ground state.", "The gap in r²SCAN is typically 20 to 30% too narrow, by our tests."], "caution": "Some of these results are doubtful; see the notes after them.", "structure": {"cell": {"a": 5.644, "c": 8.08}, "sites": [["Rb", "1a", 0, 0, 0], ["Rb", "2d", "1/3", "2/3", 0.2467], ["Lu", "1b", 0, 0, 0.5], ["P", "2d", "1/3", "2/3", 0.7221], ["O", "2d", "1/3", "2/3", 0.9097], ["O", "6i", 0.1841, 0.8159, 0.6563]], "relaxed_in": "r²SCAN", "starting_structure": "a calculated one from the Materials Project"}, "values": {"infrared_active_lines": 13, "strongest_line_cm-1": 974, "its_intensity_km_per_mol": 5028, "total_intensity_km_per_mol": 9177, "highest_polar_longitudinal_frequency_cm-1": 1162, "lines": [{"frequency_cm-1": -23, "symmetry": "Eg", "relative_intensity": null, "raman_active": true, "kinetic_energy": "O 72%, Rb 25%", "motion": "turns PO₄ groups"}, {"frequency_cm-1": 42, "symmetry": "Eu (⊥ c)", "relative_intensity": 1, "raman_active": false, "kinetic_energy": "Rb 85%"}, {"frequency_cm-1": 70, "symmetry": "A2u (∥ c)", "relative_intensity": 0, "raman_active": false, "kinetic_energy": "Rb 92%"}, {"frequency_cm-1": 84, "symmetry": "A1g", "relative_intensity": null, "raman_active": true, "kinetic_energy": "Rb 99%"}, {"frequency_cm-1": 96, "symmetry": "A2u (∥ c)", "relative_intensity": 2, "raman_active": false, "kinetic_energy": "Rb 65%, Lu 17%"}, {"frequency_cm-1": 109, "symmetry": "Eu (⊥ c)", "relative_intensity": 1, "raman_active": false, "kinetic_energy": "O 75%, Rb 22%", "motion": "turns PO₄ groups"}, {"frequency_cm-1": 122, "symmetry": "Eg", "relative_intensity": null, "raman_active": true, "kinetic_energy": "Rb 67%, O 32%"}, {"frequency_cm-1": 134, "symmetry": "Eu (⊥ c)", "relative_intensity": 0, "raman_active": false, "kinetic_energy": "Rb 48%, Lu 28%, O 23%"}, {"frequency_cm-1": 163, "symmetry": "A2g", "relative_intensity": null, "raman_active": false, "kinetic_energy": "O 100%", "motion": "turns PO₄ groups"}, {"frequency_cm-1": 188, "symmetry": "Eg", "relative_intensity": null, "raman_active": true, "kinetic_energy": "O 70%, P 22%", "motion": "shifts PO₄ groups"}, {"frequency_cm-1": 194, "symmetry": "Eu (⊥ c)", "relative_intensity": 22, "raman_active": false, "kinetic_energy": "O 51%, Lu 33%", "motion": "shifts PO₄ groups"}, {"frequency_cm-1": 204, "symmetry": "A1u", "relative_intensity": null, "raman_active": false, "kinetic_energy": "O 100%", "motion": "turns PO₄ groups"}, {"frequency_cm-1": 214, "symmetry": "A2u (∥ c)", "relative_intensity": 6, "raman_active": false, "kinetic_energy": "Lu 54%, O 32%"}, {"frequency_cm-1": 222, "symmetry": "A1g", "relative_intensity": null, "raman_active": true, "kinetic_energy": "O 64%, P 36%", "motion": "shifts PO₄ groups"}, {"frequency_cm-1": 385, "symmetry": "Eu (⊥ c)", "relative_intensity": 2, "raman_active": false, "kinetic_energy": "O 100%", "motion": "bends PO₄ groups"}, {"frequency_cm-1": 411, "symmetry": "Eg", "relative_intensity": null, "raman_active": true, "kinetic_energy": "O 100%", "motion": "bends PO₄ groups"}, {"frequency_cm-1": 530, "symmetry": "A2u (∥ c)", "relative_intensity": 4, "raman_active": false, "kinetic_energy": "O 72%, P 28%", "motion": "bends PO₄ groups"}, {"frequency_cm-1": 549, "symmetry": "A1g", "relative_intensity": null, "raman_active": true, "kinetic_energy": "O 78%, P 21%", "motion": "bends PO₄ groups"}, {"frequency_cm-1": 576, "symmetry": "Eu (⊥ c)", "relative_intensity": 5, "raman_active": false, "kinetic_energy": "O 65%, P 34%", "motion": "bends PO₄ groups"}, {"frequency_cm-1": 578, "symmetry": "Eg", "relative_intensity": null, "raman_active": true, "kinetic_energy": "O 66%, P 34%", "motion": "bends PO₄ groups"}, {"frequency_cm-1": 972, "symmetry": "A2u (∥ c)", "relative_intensity": 7, "raman_active": false, "kinetic_energy": "O 97%", "motion": "stretches P–O symmetrically"}, {"frequency_cm-1": 974, "symmetry": "Eu (⊥ c)", "relative_intensity": 100, "raman_active": false, "kinetic_energy": "O 59%, P 41%", "motion": "stretches P–O antisymmetrically"}, {"frequency_cm-1": 977, "symmetry": "Eg", "relative_intensity": null, "raman_active": true, "kinetic_energy": "O 61%, P 39%", "motion": "stretches P–O antisymmetrically"}, {"frequency_cm-1": 996, "symmetry": "A1g", "relative_intensity": null, "raman_active": true, "kinetic_energy": "O 100%", "motion": "stretches P–O symmetrically"}, {"frequency_cm-1": 1091, "symmetry": "A2u (∥ c)", "relative_intensity": 32, "raman_active": false, "kinetic_energy": "O 60%, P 40%", "motion": "stretches P–O antisymmetrically"}, {"frequency_cm-1": 1146, "symmetry": "A1g", "relative_intensity": null, "raman_active": true, "kinetic_energy": "O 58%, P 42%", "motion": "stretches P–O antisymmetrically"}]}, "ground_state": {"method": "r²SCAN", "program": "dft", "energy_above_hull_meV_per_atom": 0, "magnetic_order": "none"}, "notes_on_the_results": {"notes": ["The Born charges, as means over directions and each element's atoms, are 1.26 for Rb, 4.04 for Lu, 3.60 for P and −1.88 for O. A line's dipole needn't follow from the mean Born charges, since their principal values run from −3.29 to −1.20 for O.", "The lowest vibration at Γ, at 23i cm⁻¹, is too near zero to tell whether the crystal would distort."]}, "run_times": {"this_property": ["r²SCAN DFPT Γ-point phonons, permittivity and Born charges with their ground state (14 atoms, 48 k-points, further k-points of its own for the field's response): 26 s on 16 vCPUs (AMD EPYC)."]}}